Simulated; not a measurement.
{"formula": "CaAg2F8", "space_group": "I422", "property": "Seebeck coefficient against doping and temperature", "of": {"carriers": "electrons"}, "method": {"name": "Boltzmann equation at a constant relaxation time, on HSE06's bands with spin–orbit coupling, as our own script fitted them to its levels and r²SCAN's", "program": "The DFT code and BoltzTraP2 26.3.1", "known_error": "In our only tests with gaps over 1 eV in r²SCAN, on three oxides and TiCoSb, whose gaps reach 2.2 eV, it fell short of all 14 measured coefficients, typically by a third."}, "notes": ["BoltzTraP2 interpolated the bands from 95 k-points that symmetry leaves distinct, and misses further points near the edges by about 1 meV.", "Each mass is that of one parabolic band with as many electrons and the same conductivity or Seebeck coefficient.", "The values without an axis are for grains of all orientations side by side.", "While one sign of carrier conducts, the coefficient depends on how the relaxation time changes with energy, and not on its length. The second set of values has scattering in proportion to the density of states, which in doped crystals missed measurements by more, nearly always falling short, and sometimes had the wrong sign.", "Doping only moves the Fermi level in the static crystal's bands, which is crude at 10²¹ per cm³. Phonon drag and polarons are left out, and whether the crystal can be so doped or so heated isn't calculated.", "The remaining notes are on the crystal's structure and ground state.", "In our tests on oxides and fluorides of Cu or Ag that is beyond divalent, the gap in r²SCAN was typically 45 to 65% narrower than HSE06's, which may itself be too wide."], "caution": "Some of these results are doubtful; see the notes after them.", "values": {"net_doping_per_cm3": [1e+18, 1e+19, 1e+20, 1e+21], "seebeck_coefficient_microvolt_per_K": {"300 K": [-705, -507, -312, -136], "600 K": [-789, -591, -393, -200], "900 K": [-826, -627, -429, -232]}, "seebeck_coefficient_with_scattering_by_density_of_states_microvolt_per_K": {"300 K": [-640, -442, -248, -78], "600 K": [-730, -532, -335, -145], "900 K": [-780, -582, -384, -189]}, "seebeck_coefficient_by_axis_microvolt_per_K": {"a": {"300 K": [-706, -508, -313, -137], "600 K": [-795, -596, -399, -206], "900 K": [-832, -633, -435, -238]}, "c": {"300 K": [-705, -507, -311, -136], "600 K": [-786, -587, -390, -196], "900 K": [-822, -624, -425, -228]}}, "conductivity_over_relaxation_time_1e18_per_ohm_m_s": {"300 K": [0.01, 0.1, 1.0, 9.0], "600 K": [0.0072, 0.072, 0.72, 6.5], "900 K": [0.0052, 0.052, 0.52, 4.8]}, "conductivity_over_relaxation_time_by_axis_1e18_per_ohm_m_s": {"a": {"300 K": [0.0054, 0.054, 0.54, 4.8], "600 K": [0.004, 0.04, 0.39, 3.6], "900 K": [0.0029, 0.029, 0.29, 2.7]}, "c": {"300 K": [0.02, 0.2, 1.9, 17], "600 K": [0.014, 0.14, 1.4, 12], "900 K": [0.0098, 0.098, 0.97, 9.0]}}, "fermi_level_above_the_conduction_band_bottom_eV": {"300 K": [-0.15, -0.09, -0.03, 0.05], "600 K": [-0.36, -0.24, -0.12, 0.01], "900 K": [-0.6, -0.42, -0.24, -0.06]}, "conductivity_mass_in_electron_masses": {"300 K": [2.8, 2.8, 2.8, 3.1], "600 K": [3.9, 3.9, 3.9, 4.3], "900 K": [5.4, 5.4, 5.4, 5.8]}, "seebeck_mass_in_electron_masses": {"300 K": [5.2, 5.2, 5.2, 5.3], "600 K": [4.9, 4.9, 4.9, 4.8], "900 K": [4.4, 4.4, 4.3, 4.2]}, "highest_power_factor_over_relaxation_time_1e10_W_per_m_K2_s": {"300 K": 17, "600 K": 26, "900 K": 26}, "doping_at_that_power_factor_per_cm3": {"300 K": 8e+20, "600 K": 1e+21, "900 K": 1e+21}, "seebeck_coefficient_at_that_power_factor_microvolt_per_K": {"300 K": -149, "600 K": -200, "900 K": -232}, "gap_of_these_bands_eV": 3.41}, "structure": {"cell": {"a": 5.5, "c": 10.569}, "sites": [["Ag", "4d", 0, 0.5, 0.25], ["Ca", "2a", 0, 0, 0], ["F", "16k", 0.1873, 0.3293, 0.6243]], "relaxed_in": "r²SCAN", "starting_structure": "a calculated one from the Open Quantum Materials Database"}, "ground_state": {"method": "r²SCAN", "program": "dft", "energy_above_hull_meV_per_atom": 6, "magnetic_order": "none"}, "notes_on_the_results": {"notes": ["The bands are r²SCAN's, corrected by a fit to HSE06's own levels at 38 k-points. Near the edges the fit misses a point that is left out of it by about 7 meV, on average.", "The bands have a gap of 3.41 eV, against a gap of 1.79 eV in r²SCAN with spin–orbit coupling.", "Within 0.3 eV of their bottom, the conduction bands have minima at the zone-boundary point k = (0.5, 0.5, 0) (2 valleys) and at Γ (one valley, 0.14 eV higher). Here k is in the reciprocal axes of the conventional cell. Valleys with a barrier of under 15 meV between them count as one.", "The highest power factor is sought among the dopings of 10¹⁷ to 10²¹ per cm³ that give the coefficient the carriers' own sign, and leave the Fermi level within 0.5 eV of the gap. At 600 and 900 K it is still rising at one of those limits.", "The remaining notes are on the crystal's structure and ground state.", "The crystal lies 6 meV per atom above another structure of this formula, one built by analogy with a form of HgAu₂F₈, in space group P4/mcc."]}, "run_times": {"this_property": ["r²SCAN+SOC single point with band energies, 2 runs (11 atoms, 75 k-points): 15 s (bands at 30 k-points) and 47 s (bands at 105 k-points) on 16 vCPUs (Intel Xeon).", "r²SCAN+SOC single point with band energies, 2 runs (11 atoms, 75 k-points, bands at 6 k-points): 19 to 24 s each on 4 vCPUs (Intel Xeon).", "Gaussian-process model of a hybrid's correction to the bands, 3 runs: 1 to 2 s each on 4 vCPUs (Intel Xeon), summing to 4 s.", "HSE06+SOC single point with band energies, 2 runs (11 atoms, 3×3×3 k-mesh, light settings): 48 s (bands at 14 k-points) and 2.1 min (bands at 18 k-points) on 16 vCPUs.", "BoltzTraP2, band interpolation and Boltzmann transport (11 atoms, 22 bands, 95 irreducible k-points): 8 s on 4 vCPUs (Intel Xeon).", "BoltzTraP2, band interpolation and search for valleys (11 atoms, 22 bands, 95 irreducible k-points): 2 s on 4 vCPUs (Intel Xeon).", "Together these used 66 vCPU-minutes."]}}